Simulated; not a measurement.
{"formula": "ScHfRh2", "space_group": "P4/mmm", "property": "relaxed structure and formation energy", "method": {"name": "r²SCAN", "program": "dft", "known_error": "On alloys and other crystals with few anions or none in our tests, it missed measured formation enthalpies by 0.05 eV per atom and volumes by 1.5% on average. Its competing phases and elements may have used any of our builds. Put on one zero, their energies agreed within 0.13 meV per atom in nine of ten, but about one magnetic run in fifty ended in another state."}, "notes": ["A learned potential took the relaxation's first steps, and DFT finished it. No distortion of lower symmetry was looked for, except any that an order of spins or orbitals brings, so the crystal may be unstable against one.", "The values with spin–orbit coupling rest on a further run, with no atom moved. All the others leave it out.", "The hull is built from a list of measured and predicted phases of these elements, in the same method. Most of those were relaxed by a learned potential and then loosely by DFT, which in a few left the potential's cell as it was.", "In our tests the cohesive energies of 22 transition metals missed by 0.4 eV per atom on average, and a compound carries its elements' errors in proportion.", "The states at the Fermi level are averaged over about 0.1 eV.", "The formation energy is relative to hcp Sc (ferromagnetic in r²SCAN, unlike the real metal; the moments lower that metal by about 40 meV per Sc atom), hcp Hf and fcc Rh."], "caution": "Some of these results are doubtful; see the notes after them.", "values": {"formation_energy_eV_per_atom": -0.988, "energy_above_hull_meV_per_atom": 23, "cohesive_energy_eV_per_atom": 6.31, "band_gap_eV": 0.0, "states_at_fermi_level_per_eV_per_atom": 0.65, "unenhanced_sommerfeld_coefficient_mJ_per_K2_per_mol_of_atoms": 1.54, "density_g_per_cm3": 10.53, "volume_Å3_per_atom": 16.92, "magnetic_order": "none", "formation_energy_with_spin_orbit_eV_per_atom": -0.99, "band_gap_with_spin_orbit_eV": 0.0, "states_at_fermi_level_with_spin_orbit_per_eV_per_atom": 0.66, "dimensions_of_bonding": 3, "is_polar": false, "nearest_neighbours_Å": {"Hf–Rh": 2.8, "Sc–Rh": 2.8}, "neighbours": {"Sc": "8 Rh at 2.80 Å, 2 Sc at 3.16 Å and 4 Hf at 3.27 Å", "Hf": "8 Rh at 2.80 Å, 2 Hf at 3.16 Å and 4 Sc at 3.27 Å", "Rh": "4 Sc at 2.80 Å, 4 Hf at 2.80 Å and 6 Rh (2 at 3.16 and 4 at 3.27 Å)"}, "lowest_mixture_of_other_formulas": [{"formula": "Sc5HfRh6", "space_group": "Cmmm", "share_of_atoms": 0.6, "formation_energy_eV_per_atom": -1.053, "structure_is_from": "Alexandria"}, {"formula": "HfRh", "space_group": "Cmcm", "share_of_atoms": 0.4, "formation_energy_eV_per_atom": -0.946, "structure_is_by_analogy": true}], "energy_above_that_mixture_meV_per_atom": 23}, "structure": {"cell": {"a": 4.627, "c": 3.162}, "sites": [["Sc", "1a", 0, 0, 0], ["Hf", "1c", 0.5, 0.5, 0], ["Rh", "2e", 0, 0.5, 0.5]], "relaxed_in": "r²SCAN", "before_relaxation": {"source": "a calculated one from the Alexandria database", "space_group": "P4/mmm", "cell": {"a": 4.567, "c": 3.294}, "sites": [["Sc", "1a", 0, 0, 0], ["Hf", "1c", 0.5, 0.5, 0], ["Rh", "2e", 0, 0.5, 0.5]]}}, "notes_on_the_results": {"notes": ["Another structure of this formula, one from the Materials Project in space group Fm-3m, is level with the crystal, and has nearly the same volume.", "No lower state came from starting with parallel or opposed spins."]}, "run_times": {"relaxation_and_ground_state": ["The learned potential PET-MAD, first guess at the structure, which DFT may not use (4 atoms): 11 s on 4 vCPUs (AMD EPYC).", "r²SCAN single point, 16 runs: from 4 s (4 atoms, 175 k-points, spin-polarised) to 46 s (8 atoms, 256 k-points, spin-polarised, light settings) on 4 vCPUs, summing to 4.4 min.", "r²SCAN relaxation (4 atoms, 512 k-points, 4 steps): 26 s on 4 vCPUs (Intel Xeon).", "r²SCAN relaxation (4 atoms, 3,000 k-points, 8 steps): 15 s on 16 vCPUs (AMD EPYC).", "r²SCAN single point with band energies (4 atoms, 648 k-points, bands at 273 k-points): 19 s on 4 vCPUs (Intel Xeon).", "r²SCAN single point with density of states (4 atoms, 2,000 k-points): 22 s on 4 vCPUs (Intel Xeon).", "r²SCAN+SOC single point with density of states (4 atoms, 2,000 k-points): 34 s on 16 vCPUs (Intel Xeon).", "Together these used 36 vCPU-minutes."]}}